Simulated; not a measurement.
{"formula": "BaY2CuO5", "space_group": "Pnma", "property": "relaxed structure and formation energy", "method": {"name": "r²SCAN", "program": "dft", "known_error": "On oxides and halides in our tests, it missed measured formation enthalpies by 0.07 eV per atom and volumes by 1% on average. Its competing phases and elements may have used any of our builds. Put on one zero, their energies agreed within 0.13 meV per atom in nine of ten, but about one magnetic run in fifty ended in another state."}, "notes": ["A learned potential took the relaxation's first steps, and DFT finished it. No distortion of lower symmetry was looked for, except any that an order of spins or orbitals brings, so the crystal may be unstable against one.", "The hull is built from a list of measured and predicted phases of these elements, in the same method. Most of those were relaxed by a learned potential and then loosely by DFT, which in a few left the potential's cell as it was.", "In our tests the cohesive energies of 22 transition metals missed by 0.4 eV per atom on average, and a compound carries its elements' errors in proportion.", "A label such as Y1 counts that element's sites, in the structure's order.", "The formation energy is relative to bcc Ba, hcp Y (ferromagnetic in r²SCAN, unlike the real metal; the moments lower that metal by about 40 meV per Y atom), fcc Cu and O₂ molecules.", "Our list of phases has no other structure of this formula, so none was compared.", "r²SCAN binds monovalent Cu in oxides too weakly against divalent Cu and the metal, by about 0.1 eV for each Cu atom in our test against measurement. So it makes Cu₂O unstable against CuO and Cu, though the real one is stable.", "Its gap is called direct or indirect in the zone of the magnetic cell, which is twice as large as the crystal's primitive cell and folds its bands.", "r²SCAN can choose the wrong magnetic order, or give one to a crystal that really has none."], "caution": "Some of these results are doubtful; see the notes after them.", "structure": {"cell": {"a": 12.16, "b": 5.661, "c": 7.154}, "sites": [["Ba", "4c", 0.095, 0.25, 0.0687], ["Y", "4c", 0.2123, 0.25, 0.6146], ["Y", "4c", 0.4258, 0.25, 0.8962], ["Cu", "4c", 0.3394, 0.25, 0.2834], ["O", "4c", 0.3999, 0.25, 0.5816], ["O", "8d", 0.0677, 0.5073, 0.6646], ["O", "8d", 0.228, 0.005, 0.3549]], "relaxed_in": "r²SCAN", "before_relaxation": {"source": "a measured one from the Crystallography Open Database", "space_group": "Pnma", "cell": {"a": 12.179, "b": 5.659, "c": 7.132}, "sites": [["Ba", "4c", 0.0952, 0.25, 0.0698], ["Y", "4c", 0.2118, 0.25, 0.6163], ["Y", "4c", 0.4261, 0.25, 0.8958], ["Cu", "4c", 0.3406, 0.25, 0.2873], ["O", "4c", 0.3996, 0.25, 0.5801], ["O", "8d", 0.0675, 0.5072, 0.6655], ["O", "8d", 0.2276, 0.0044, 0.3562]]}}, "values": {"formation_energy_eV_per_atom": -2.987, "energy_above_hull_meV_per_atom": 0, "cohesive_energy_eV_per_atom": 6.14, "band_gap_eV": 1.61, "gap_is_direct": true, "least_direct_gap_eV": 1.61, "density_g_per_cm3": 6.19, "volume_Å3_per_atom": 13.68, "magnetic_order": "antiferromagnetic", "kind_of_order_is_decided_in_this_method": true, "net_moment_μB_per_formula_unit": 0.0, "dimensions_of_bonding": 3, "is_polar": false, "nearest_neighbours_Å": {"Cu–O": 1.97, "Y–O": 2.27, "Ba–O": 2.6}, "neighbours": {"Ba": "11 O at 2.60 to 3.25 Å", "Y1": "7 O at 2.29 to 2.36 Å", "Y2": "7 O at 2.27 to 2.38 Å and 1 Cu at 2.96 Å", "Cu": "5 O (2 at 1.97, 2 at 2.00 and 1 at 2.26 Å) and 2 Y at 2.83 and 2.96 Å [CuO₅ square pyramid]", "O1": "1 Cu at 2.26 Å, 2 Y at 2.27 and 2.29 Å and 3 Ba (1 at 2.60 and 2 at 2.83 Å)", "O2 and O3": "1 Cu at 1.97 to 2.00 Å, 3 Y at 2.30 to 2.38 Å and 2 Ba at 2.96 to 3.25 Å"}, "shortest_distances_of_other_pairs_Å": {"Ba–Cu": 3.28, "Y–Y": 3.29, "Ba–Y": 3.55, "Ba–Ba": 3.78}, "lowest_mixture_of_other_formulas": [{"formula": "Y2O3", "space_group": "Ia-3", "share_of_atoms": 0.463, "formation_energy_eV_per_atom": -3.871, "structure_is_from": "the Materials Project"}, {"formula": "Ba4YCu3O9", "space_group": "Pm-3n", "share_of_atoms": 0.315, "formation_energy_eV_per_atom": -2.271, "structure_is_from": "the Materials Project"}, {"formula": "Ba2YCu3O6", "space_group": "P4/mmm", "share_of_atoms": 0.222, "formation_energy_eV_per_atom": -2.131, "structure_is_from": "the Materials Project"}], "energy_above_that_mixture_meV_per_atom": -7}, "measured": ["Measured at 293 K: a = 12.179 Å, b = 5.659 Å and c = 7.132 Å (Hsu et al., Acta Crystallographica B, 1996; COD 2101545). The relaxed volume is 0.2% larger. In the measured cell, the relaxed fractional coordinates put every atom within 0.04 Å of its measured place.", "The measured standard entropy is 23.27 J/(K·mol of atoms), at 298.15 K, from the measured heat capacity (Antončík et al., Materials, 2019).", "Measured: density 6.197 g/cm³ (orthorhombic).", "Measured: density 6.22 g/cm³ (single crystal, X-ray density, single-crystal X-ray diffraction).", "Measured: formation enthalpy -2660 kJ/mol (orthorhombic Pnma, 298 K, dissolution calorimetry).", "Measured: formation enthalpy -2656 kJ/mol (orthorhombic Pnma, 298 K, dissolution calorimetry).", "Measured: volume 13.65 Å³/atom (diffraction).", "Measured: volume 13.66 Å³/atom (diffraction)."], "notes_on_the_results": {"notes": ["Through its 11 O, Ba shares faces with 2 Ba, 6 Y and 3 Cu, edges with 3 Y and 1 Cu, and corners with 6 Ba and 5 Y. Through its 7 O, Y1 shares faces with 3 Ba, 1 Y and 1 Cu, edges with 1 Ba, 3 Y and 2 Cu, and corners with 3 Ba and 4 Y. Through its 7 O, Y2 shares faces with 3 Ba and 1 Y, edges with 2 Ba, 5 Y and 1 Cu, and corners with 2 Ba and 5 Cu. Through its 5 O, Cu shares faces with 3 Ba and 1 Y, edges with 1 Ba and 3 Y, and corners with 5 Y.", "The relaxed crystal is itself among the listed phases, one from the Materials Project, and the Materials Project or the COD lists a sample in its space group.", "Without a U, the gap in r²SCAN of a compound with moments on an open d shell can be several times too narrow."]}, "run_times": {"relaxation_and_ground_state": ["The learned potential PET-MAD, first guess at the structure, which DFT may not use (36 atoms): 17 s on 4 vCPUs (AMD EPYC).", "r²SCAN single point, 15 runs (spin-polarised): from 12 s (36 atoms, 24 k-points, light settings) to 77 s (72 atoms, 48 k-points) on 16 vCPUs, summing to 6.2 min.", "r²SCAN single point, 6 runs (36 atoms, light settings): from 20 s (18 k-points) to 54 s (18 k-points, spin-polarised) on 4 vCPUs (Intel Xeon), summing to 3.6 min.", "r²SCAN relaxation (36 atoms, 40 k-points, spin-polarised, 6 steps): 25 s on 16 vCPUs (AMD EPYC).", "r²SCAN single point with band energies, 3 runs (72 atoms, 48 k-points, spin-polarised): from 76 s (bands at 23 k-points) to 3.9 min (bands at 55 k-points) on 16 vCPUs, summing to 8.4 min.", "Together these used 4.3 vCPU-hours."]}}